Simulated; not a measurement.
{"property": "capture of carriers at a defect's level", "host": "diamond", "formula": "C", "space_group": "Fd-3m", "defect": "S on a site of C next to an interstitial C", "symbol": "S_C–C_i", "level": "(+1/0)", "method": "Every value is calculated by DFT, and not measured, in our plane-wave PAW DFT code. Each is under its method's name: the screened hybrid HSE06; DD-r²SCAN, which is r²SCAN with a share of 1/ε∞ = 0.173 of unscreened exact exchange; the middle-range hybrid HISS; or plain r²SCAN, whose gap is too narrow. The cell has 216 sites, on r²SCAN's lattice, with a shifted 2×2×2 k-mesh and smooth cutoffs centred on 390 eV (HSE06, DD-r²SCAN, HISS and r²SCAN). Each charge's start came from a search of many sites, shapes and spins in r²SCAN and HSE06, on an earlier build, or from further HSE06 relaxations that bettered it. HSE06 relaxed those starts. To find two states that a downhill path joins, one charge's structure is then given the other charge and relaxed. Each method relaxed both states at those spins, and followed each along the line through the minima, with closed shells kept unpolarised. Lower electronic states were searched for at both minima's structures, and not at the other points. The points take a looser SCF tolerance than the default, which moved a test's energy by under 0.2 meV. Where the carrier leaves its orbital on the defect, the difference of the two curves is extended as a straight line. Levels have Kumagai and Oba's correction (Phys. Rev. B 89, 195205), and count from that method's own band edges. Cross-sections follow Alkauskas, Yan and Van de Walle (Phys. Rev. B 90, 075202), on each method's anharmonic curves. All take HSE06's electron–phonon coupling with the bands within 26 meV of the edge, uncorrected for the cell's charge, and a point charge's Sommerfeld factor at HSE06's harmonic mean mass. That analysis is by our own code. There is no spin–orbit coupling, dispersion term, vibrational entropy or narrowing of the gap by vibrations.", "lab_check": {"result": "This kind missed most of the marks that were set before it was compared with measurements. Only its levels passed. The figures are HSE06's, mostly for Si, Ge and GaN, and no gate oxide or silicon nitride was checked.", "levels": "Passed in HSE06 and DD-r²SCAN, and missed in the other two. 55 of 57 were found, and missed by 0.13 eV on average (10% of the gap), and by up to 0.67. DD-r²SCAN's missed by 0.13, HISS's by 0.18 and r²SCAN's by 0.28. Differences within a host missed by 0.14 eV, which is 90% of their mean size, though those over 0.2 eV had the right sign in 93% of pairs. The only three in oxides (Ga₂O₃ and ZnO) were all about 0.4 eV too shallow (34 to 71% of their depth). HSE06's gaps of GaN and AlN are 8% too narrow, and the other hybrids' 5 to 16% too wide. Oxides' gaps may be further off.", "relaxation_energies": "Missed. 20 were too large by 0.17 eV on average (53% of the measured mean), as an offset and not a factor, and the other hybrids' were larger still. In GaN about 0.07 eV of that comes from how the measured ones are defined. Changes within a host were good to 28%, and those over 0.1 eV had the right sign in 96% of pairs. Ten phonon energies were 37% too low, largely as they leave out the ions beyond the cell.", "light": "Missed. All 16 energies were too low, by 0.45 eV on average (17%; DD-r²SCAN's missed by 12% and HISS's by 11%) and by up to 1.3 in ZnO, though changes over 0.2 eV within a host all had the right sign. Ten widths in GaN were within 11% on average, but their order was unreliable.", "cross_sections": "Missed badly. 30 of 44 got a value. The 16 that release under three times their relaxation energy were off by a median factor of 10, and by up to 10⁵. The other 14 were off by a median factor of about 6,000, and by up to 10¹⁰ or more, nearly all too low, as were all 7 at attractive centres.", "barriers": "Missed. The cross-sections' own had a value for only 11, which missed by 0.02 eV on average, or as much as their size. Of the 16 classical barriers on the curves, 8 were under 0.1 eV, and the rest were 0.12 to 2.3 eV. So a high barrier or a small cross-section here doesn't show that the real capture is slow."}, "known_error": "A random sample, of 69 levels of 25 defects, was repeated in HSE06 in a cell about twice as large, at one k-point. In gaps over 2 eV the levels moved by 0.3% of the gap on average, the relaxation energies by 1.5% of their mean and the barriers by 5% of theirs. In narrower gaps those were 1.3%, 7% and 27%, the last mostly in a few cases. Cross-sections typically moved under twofold, but at worst by over 10⁵ (in Ge). By the later, fuller set of those repeats, about one in nine distances between the minima, and one in seven Huang–Rhys factors, moved by 10% or more. Searching 26 crossings in all coordinates changed their barriers by about 20% of their mean, and lowered 5 by over 0.1 eV. In a small cell, VASP's HSE06 repeated 172 sums of the two relaxation energies to 0.3% of their mean in the wider gaps, and to 0.5% in the narrower. In one more it ended in another electronic state, and was 55% higher. A barrier that rests on an extended curve is rough. Searching 61 defects again, with three times the random moves, found a lower state at 7 of their 183 stable charges (4%).", "definitions": "Q is the mass-weighted distance along the straight line from the higher charge's minimum (x = 0) to the lower's (x = 1). A charge's relaxation energy is its energy at the other's structure above its own minimum. Its phonon energy is from the cell's curvature along Q about that minimum, and its Huang–Rhys factor counts the phonons in its relaxation. A barrier on the curves is the least classical energy at which the two states meet, with the carrier at its band's edge. Tunnelling or a crossing off the line can make a real activation energy far lower, and a repulsive centre's field adds to it. Marcus's is (released − λ)²/4λ, for the mean relaxation energy λ, where the two are within twofold. A capture is inverted if it releases more than the final charge's relaxation energy. Light's energies are vertical ones, between the level and that band's edge. They're given where they lie in the gap and both charges keep the carrier on the defect, and don't show that it glows. A width is at half height, for a Gaussian. It takes one vibration along the line for all those in the cell, and so is narrower than they would give wherever soft and stiff ones both take part. A cross-section is for direct capture by many phonons alone, into one final structure, and is the coefficient over √(3kT/m), with the density-of-states mass. It leaves out capture through excited or hydrogen-like states, other vibrations, Auger capture and light, so a real one can be far larger. The carrier is taken to be in its band, though many oxides trap holes by themselves. A host's atom between the sites, with an empty site beside it, has sometimes just swung aside by about 1 Å, with its bonds whole. A small v is a vacancy.", "notes_with_values_in_HSE06_unless_they_name_another_method": ["Some of these results are doubtful; see the notes after them."], "band_gap_eV": {"HSE06": 5.29, "DD-r²SCAN": 5.59, "HISS": 6.02, "r²SCAN": 4.36}, "level_above_valence_band_eV": {"HSE06": 3.24, "DD-r²SCAN": 3.49, "HISS": 3.77, "r²SCAN": 2.73}, "distance_between_the_minima_u½Å": {"HSE06": 0.3, "DD-r²SCAN": 0.3, "HISS": 0.32, "r²SCAN": 0.27}, "longest_move_of_an_atom_Å": {"HSE06": 0.03, "DD-r²SCAN": 0.03, "HISS": 0.03, "r²SCAN": 0.02}, "states": [{"charge": 1, "net_spin_μB": 1, "structure_in_HSE06": "One S lies 0.33 Å from a 4-fold site of C, with 5 C at 1.72 to 1.90 Å. One C lies 0.70 Å from a 4-fold site of C, with 3 C at 1.33 to 1.45 Å and 1 S at 1.90 Å. Those two atoms are 1.90 Å apart. Of the host's other atoms, these have drawn apart: C–C from 1.54 to 2.22 Å and C–C from 1.54 to 2.22 Å.", "relaxation_energy_eV": {"HSE06": 0.08, "DD-r²SCAN": 0.08, "HISS": 0.09, "r²SCAN": 0.07}, "phonon_energy_meV": {"HSE06": 85, "DD-r²SCAN": 87, "HISS": 85, "r²SCAN": 89}, "Huang_Rhys_factor": {"HSE06": 0.92, "DD-r²SCAN": 0.93, "HISS": 1.0, "r²SCAN": 0.81}}, {"charge": 0, "net_spin_μB": 0, "structure_in_HSE06": "One S lies 0.36 Å from a 4-fold site of C, with 5 C at 1.72 to 1.90 Å. One C lies 0.69 Å from a 4-fold site of C, with 3 C at 1.33 to 1.45 Å and 1 S at 1.89 Å. Those two atoms are 1.89 Å apart. Of the host's other atoms, these have drawn apart: C–C from 1.54 to 2.23 Å and C–C from 1.54 to 2.23 Å.", "relaxation_energy_eV": {"HSE06": 0.08, "DD-r²SCAN": 0.08, "HISS": 0.08, "r²SCAN": 0.07}, "phonon_energy_meV": {"HSE06": 84, "DD-r²SCAN": 86, "HISS": 83, "r²SCAN": 88}, "Huang_Rhys_factor": {"HSE06": 0.9, "DD-r²SCAN": 0.9, "HISS": 1.0, "r²SCAN": 0.79}}], "electron_capture": {"reaction": "S_C–C_i(+1) + e⁻ → S_C–C_i(0)", "centre": "attractive", "energy_released_eV": {"HSE06": 2.05, "DD-r²SCAN": 2.1, "HISS": 2.24, "r²SCAN": 1.62}, "barrier_on_the_curves_eV": {"HSE06": "over 2.5", "DD-r²SCAN": "over 2.5", "HISS": "over 2.5", "r²SCAN": "over 2.5"}, "Marcus's_barrier_eV": {"HSE06": "over 2.5", "DD-r²SCAN": "over 2.5", "HISS": "over 2.5", "r²SCAN": "over 2.5"}, "emitted_light_eV": {"HSE06": 1.98, "DD-r²SCAN": 2.02, "HISS": 2.16, "r²SCAN": 1.55}, "its_width_at_0_K_eV": {"HSE06": 0.19, "DD-r²SCAN": 0.19, "HISS": 0.19, "r²SCAN": 0.18}, "absorbed_light_that_frees_the_carrier_eV": {"HSE06": 2.13, "DD-r²SCAN": 2.18, "HISS": 2.33, "r²SCAN": 1.7}, "doubts_on_the_cross_section": "In HSE06 the capture releases over three times its relaxation energy, where one vibration gives far too little, and other routes usually take over. An attractive centre often captures much faster through its hydrogen-like states.", "direct_multiphonon_cross_section_at_300_K_cm²": {"HSE06": "under 1e-24", "DD-r²SCAN": "under 1e-24", "HISS": "under 1e-24", "r²SCAN": "under 1e-24"}, "in_HSE06": {"coupling_eV_per_u½Å": 0.038, "coupling_taken_at": "S_C–C_i(0)", "Sommerfeld_factor_at_300_K": 17.0}}, "hole_capture": {"reaction": "S_C–C_i(0) + h⁺ → S_C–C_i(+1)", "centre": "neutral", "energy_released_eV": {"HSE06": 3.24, "DD-r²SCAN": 3.49, "HISS": 3.77, "r²SCAN": 2.73}, "barrier_on_the_curves_eV": {"HSE06": "over 2.5", "DD-r²SCAN": "over 2.5", "HISS": "over 2.5", "r²SCAN": "over 2.5"}, "Marcus's_barrier_eV": {"HSE06": "over 2.5", "DD-r²SCAN": "over 2.5", "HISS": "over 2.5", "r²SCAN": "over 2.5"}, "emitted_light_eV": {"HSE06": 3.17, "DD-r²SCAN": 3.4, "HISS": 3.69, "r²SCAN": 2.66}, "its_width_at_0_K_eV": {"HSE06": 0.19, "DD-r²SCAN": 0.2, "HISS": 0.21, "r²SCAN": 0.19}, "absorbed_light_that_frees_the_carrier_eV": {"HSE06": 3.32, "DD-r²SCAN": 3.56, "HISS": 3.86, "r²SCAN": 2.8}, "doubts_on_the_cross_section": "In HSE06 the capture releases over three times its relaxation energy, where one vibration gives far too little, and other routes usually take over.", "direct_multiphonon_cross_section_at_300_K_cm²": {"HSE06": "under 1e-24", "DD-r²SCAN": "under 1e-24", "HISS": "under 1e-24", "r²SCAN": "under 1e-24"}, "in_HSE06": {"coupling_eV_per_u½Å": 0.023, "coupling_taken_at": "S_C–C_i(+1)", "Sommerfeld_factor_at_300_K": 1.0}}, "agreement_between_methods": {"the_level_lies": {"in the gap's upper half": "HSE06, DD-r²SCAN, HISS and r²SCAN"}, "the_lower_barrier_on_the_curves_is": {"neither, within 0.05 eV or both too high": "HSE06, DD-r²SCAN, HISS and r²SCAN"}, "the_electron's_capture_is": {"inverted": "HSE06, DD-r²SCAN, HISS and r²SCAN"}, "the_hole's_capture_is": {"inverted": "HSE06, DD-r²SCAN, HISS and r²SCAN"}, "range_of_λ_among_the_hybrids_as_percent_of_its_mean": 12}, "atoms_in_HSE06": {"orbital_that_takes_the_carrier": "By Löwdin's projections at x = 0.5 and one k-point, which can make like atoms differ, it has 65% on C2 (mostly p), and 3% on the half of the atoms that is furthest from the defect.", "bonds_and_near_distances_that_change_most_Å_from_+1_to_0": ["C7–C2 1.396 → 1.375", "C8–S1 1.882 → 1.900", "C7–S1 1.733 → 1.719", "C12–C9 1.516 → 1.505", "C11–C9 1.516 → 1.505", "C13–C10 1.558 → 1.569"], "columns": "atom | place at x = 0, in Å from the defect's middle | move to x = 1, in Å | moments at x = 0 and 1, in μB", "nearest_atoms": ["C1 | 0.65 -0.27 0.65 | 0.01 0.00 0.01 | 0.05 0.00", "S1 | -0.65 0.27 -0.65 | 0.02 0.01 0.02 | 0.01 0.00", "C2 | 0.93 1.00 0.93 | 0.00 0.00 0.00 | 0.47 0.00", "C3 | -0.06 -0.77 1.81 | 0.00 -0.02 -0.01 | 0.04 0.00", "C4 | 1.81 -0.77 -0.06 | -0.01 -0.02 0.00 | 0.04 0.00", "C5 | -1.86 -0.68 0.13 | 0.01 0.00 0.00 | 0.00 0.00", "C6 | 0.13 -0.68 -1.86 | 0.00 0.00 0.01 | 0.00 0.00", "C7 | 0.07 1.68 0.07 | 0.01 -0.01 0.01 | 0.05 0.00", "C8 | -1.78 1.25 -1.78 | 0.00 0.00 0.00 | 0.00 0.00", "C9 | 1.87 1.41 1.87 | 0.00 0.01 0.00 | 0.05 0.00", "C10 | -0.86 0.31 2.65 | 0.01 0.00 -0.01 | 0.01 0.00", "C11 | 0.92 2.21 2.74 | 0.01 0.00 0.00 | 0.04 0.00", "C12 | 2.74 2.21 0.92 | 0.00 0.00 0.01 | 0.04 0.00", "C13 | -1.77 -0.56 3.57 | 0.00 0.00 0.00 | 0.00 0.00"]}, "curves_in_HSE06": {"columns": "x | Q in u½Å | the cell's energy in eV above its own minimum, of S_C–C_i(+1) | of S_C–C_i(0). Brackets mark a point that the curve leaves out, as one charge's electrons are changing their state there or before it, and a dash one that wasn't obtained.", "points": ["-5.90 | -1.77 | 2.595 | 3.411", "-4.30 | -1.29 | 1.396 | 2.042", "-2.80 | -0.84 | 0.596 | 1.061", "-1.34 | -0.40 | 0.138 | 0.407", "0.00 | 0.00 | 0.000 | 0.075", "0.50 | 0.15 | 0.019 | 0.019", "1.00 | 0.30 | 0.078 | 0.000", "2.36 | 0.71 | 0.440 | 0.143", "3.78 | 1.13 | 1.142 | 0.605", "5.21 | 1.56 | 2.192 | 1.406", "6.70 | 2.01 | 3.657 | 2.607"]}, "host_crystal": {"primitive_cell_Å": ["0.0000 1.7799 -1.7799", "-1.7799 -1.7799 0.0000", "0.0000 1.7799 1.7799"], "supercell_matrix": [[-3, 0, 3], [-3, 0, -3], [-3, -6, -3]], "nearest_image_Å": 10.7, "means_over_directions_in_r²SCAN": {"optical_permittivity": 5.78, "static_permittivity": 5.78}, "masses_of_one_band_and_valley_in_HSE06": {"electron": {"density_of_states": 0.48, "harmonic_mean": 0.37}, "hole": {"density_of_states": 0.61, "harmonic_mean": 0.33}}}, "notes_on_the_results": {"notes_with_values_in_HSE06_unless_they_name_another_method": ["This S_C–C_i(0) lies 0.99 eV above the lowest that was found at that charge, and so is metastable. The level between the two charges' lowest states is at 2.25 eV from the valence band's edge."]}, "run_times": ["HSE06 relaxation and search for lower electronic states in our DFT code, 4 runs (217 atoms): 22 to 30 s each on one H100.", "HSE06 in our DFT code: both charges' relaxations, the points of both curves, and the searches for lower electronic states (217 atoms): 140 s on one H100.", "HSE06 relaxation of the perfect supercell, and band edges in the primitive cell, in our DFT code (216 atoms): 9 s on one H200.", "HSE06 electron–phonon couplings with the band edges in our DFT code (217 atoms): 94 s on one H100.", "DD-r²SCAN in our DFT code: both charges' relaxations, the points of both curves, and the searches for lower electronic states (217 atoms): 158 s on one H100.", "DD-r²SCAN relaxation of the perfect supercell, and band edges in the primitive cell, in our DFT code (216 atoms): 15 s on one H200.", "HISS in our DFT code: both charges' relaxations, the points of both curves, and the searches for lower electronic states (217 atoms): 208 s on one H100.", "HISS relaxation of the perfect supercell, and band edges in the primitive cell, in our DFT code (216 atoms): 27 s on one H200.", "r²SCAN in our DFT code: both charges' relaxations, the points of both curves, and the searches for lower electronic states (217 atoms): 1,072 s on 32 vCPUs (AMD EPYC 9755).", "r²SCAN relaxation of the perfect supercell, and band edges in the primitive cell, in our DFT code (216 atoms): 27 s on 32 vCPUs (Intel Xeon)."]}